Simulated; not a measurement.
{"material": "amorphous Ta₇₁Ti₁₇Ge₁₂ oxide", "nominal_atomic_percent": {"Ge": 3.58, "O": 70.19, "Ta": 21.16, "Ti": 5.07}, "how_its_cells_were_made": "The learned potential PET-MAD-S 1.6 cooled 6 melts of about 100 atoms (starting temperature 3900 to 4400 K) at 87 to 96 K/ps, with its pressure corrected to DFT's, to 45% of their starting temperature, and then to 300 K in a few ps. VASP, in r²SCAN+rVV10 without spin, then relaxed each glass's atoms and volume at 0 K. Springs kept the hot anions from pairing. So fast a quench leaves more disorder than a real glass has, and the composition may really crystallise or unmix.", "cell": "Number 1 of 6. One cell's values scatter about the glass's.", "atoms_in_the_cell": {"Ge": 4, "O": 73, "Ta": 22, "Ti": 5}, "structure": {"method": "A learned potential's quench, last relaxed in r²SCAN+rVV10 by our DFT code.", "cubic_cell_side_angstrom": 11.613, "positions_angstrom": {"Ge": [[10.9, 2.02, 5.22], [9.19, 0.89, 7.93], [9.35, 9.28, 7.37], [8.38, 1.65, 11.18]], "O": [[6.01, 11.13, 2.3], [0.46, 0.42, 5.38], [2.64, 4.11, 0.14], [9.84, 3.49, 4.89], [3.94, 6.46, 7.82], [0.49, 0.28, 11.54], [4.45, 4.54, 4.32], [10.82, 1.37, 3.5], [7.62, 1.69, 8.01], [1.87, 7.52, 10.33], [8.72, 9.72, 0.55], [5.17, 7.37, 2.99], [5.48, 2.56, 5.94], [9.96, 4.25, 0.35], [3.82, 6.65, 0.41], [10.98, 9.39, 10.6], [7.56, 5.11, 3.71], [2.05, 7.4, 6.35], [10.52, 3.91, 8.03], [1.05, 6.11, 1.45], [3.71, 9.51, 2.33], [3.39, 0.54, 1.35], [8.08, 0.09, 10.5], [9.79, 1.27, 6.34], [9.19, 5.7, 9.68], [6.18, 8.99, 0.85], [1.34, 8.58, 8.39], [5.1, 2.53, 9.03], [8.15, 9.02, 6.04], [0.92, 9.23, 0.89], [10.32, 5.34, 2.72], [10.07, 7.28, 0.46], [0.98, 5.47, 7.68], [10.47, 0.92, 9.16], [10.62, 10.79, 2.04], [2.65, 5.33, 9.7], [0.79, 2.47, 1.32], [10.32, 8.36, 2.76], [6.83, 6.32, 8.22], [2.46, 1.88, 10.46], [3.07, 1.48, 5.13], [9.51, 6.84, 5.0], [9.8, 10.34, 4.49], [0.14, 5.46, 10.78], [5.52, 9.75, 4.6], [3.93, 0.79, 7.54], [2.82, 10.11, 11.15], [2.43, 10.42, 6.53], [8.88, 2.89, 10.09], [1.17, 1.51, 7.84], [5.7, 4.99, 1.8], [5.97, 6.49, 5.42], [6.96, 6.59, 11.14], [2.71, 3.46, 8.16], [5.66, 11.41, 11.35], [9.72, 1.51, 0.7], [1.26, 10.95, 9.16], [1.26, 11.45, 2.57], [4.51, 2.47, 0.33], [2.99, 2.95, 2.84], [5.41, 1.89, 3.06], [7.12, 1.95, 0.73], [7.12, 8.92, 9.79], [8.79, 10.79, 7.95], [10.93, 9.16, 6.66], [9.22, 8.01, 8.51], [6.21, 11.45, 6.81], [5.51, 8.7, 7.26], [5.0, 4.66, 10.48], [7.56, 8.67, 3.26], [0.9, 9.38, 4.49], [0.57, 3.09, 5.86], [0.35, 3.05, 9.75]], "Ta": [[5.67, 9.28, 2.69], [0.69, 1.07, 9.76], [0.71, 3.54, 7.7], [7.89, 7.04, 9.53], [5.72, 5.71, 3.58], [9.13, 8.58, 4.17], [4.31, 2.63, 4.3], [3.59, 3.42, 9.82], [5.54, 1.04, 1.16], [11.55, 10.89, 3.97], [7.11, 10.1, 11.19], [2.46, 10.43, 1.36], [10.3, 4.22, 10.06], [5.75, 1.58, 7.5], [1.22, 9.41, 10.28], [2.13, 5.98, 11.55], [10.46, 9.1, 0.88], [9.35, 5.12, 4.2], [11.22, 1.01, 1.56], [2.7, 2.43, 1.11], [1.22, 9.02, 6.4], [2.17, 6.71, 8.36]], "Ti": [[2.43, 0.65, 6.65], [5.45, 5.76, 0.16], [6.36, 9.82, 6.14], [5.52, 6.92, 7.07], [10.89, 5.72, 0.91]]}}, "density": {"method": "The volume that VASP's r²SCAN+rVV10 gave after the learned potential's quench.", "known_error": "It was 4% from the measured density (root mean square) in 45 oxide glasses and dense films.", "g_per_cm3": 6.02}, "thermal_conductivity": {"method": "Calculated by the harmonic theory of Allen and Feldman, in r²SCAN+rVV10 without spin, by our plane-wave PAW DFT code. That relaxed the cell's atoms again at its volume, to 0.003 eV/Å, and found its force constants by perturbation theory, at 500 eV and Γ. They were interpolated to 4×4×4 wavevectors, with the long-ranged forces of the Born charges. A mode's diffusivity sums its couplings to the others by the heat flux, and we gave that sum's delta function a Gaussian's standard deviation of 1.1 meV, which is four spacings of the lower half of the modes. The modes have Bose–Einstein statistics, and the structure is frozen at every temperature. Anharmonicity, the long free paths of sound waves, any electrons' heat and a film's interfaces are left out.", "known_error": "It usually reads low, and it failed its check on films. For about 55 bulk oxide glasses at room temperature, it gave a median 0.8 of the measured value, and 0.65 to 1.1 for eight in ten. About a quarter of those were measured as diffusivities, which we multiplied by our own heat capacities. For 19 oxide and nitride films the median was 0.8 too, but that range was 0.5 to 1.6, and it predicted the changes between one laboratory's films no better than assuming none. In–Zn and In–Ga–Zn oxides read 0.45 to 0.75, and no oxide of Hf or Zr could be checked. Other temperatures are nearly unchecked, and the cold values can be much lower still, as Si₃N₄'s was at 100 K.", "at_300_k_w_per_m_k": 0.63, "along_x_y_and_z_at_300_k_w_per_m_k": [0.596, 0.674, 0.621], "by_temperature_w_per_m_k": {"100 K": 0.351, "150 K": 0.458, "200 K": 0.533, "250 K": 0.588, "300 K": 0.63, "400 K": 0.686, "500 K": 0.72, "600 K": 0.741}}, "dielectric_response": {"method": "Perturbation theory in r²SCAN+rVV10 by our DFT code, on a shifted 2×2×2 mesh, with the ions' part from the harmonic modes at Γ. One soft mode can dominate that part in a cell.", "known_error": "These weren't themselves checked against measurements. In 356 oxide cells both constants were a median 2% above those of a method in VASP, whose static constant erred by about 25% against measured oxides. That one was 1.6 to 1.8 times too high for five of nine films with much La or Zr, and only 0.4 to 0.6 of the four highest measured constants, those of Nb₂O₅, SrTa₂O₆, LaLuO₃ and a bismuth borate.", "electronic_dielectric_constant": 3.85, "static_dielectric_constant": 14.0, "mean_born_charges_e": {"Ge": 4.25, "O": -2.37, "Ta": 6.03, "Ti": 4.7}}, "run_times": ["r²SCAN+rVV10 relaxation, perturbation theory with a field and Allen–Feldman sums in our DFT code (104 atoms): 755 s on 16 vCPUs (AMD EPYC)."]}